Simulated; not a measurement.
{"formula": "Co4NiPt", "space_group": "Pmmm", "property": "magnetic ground state among collinear orders", "method": {"name": "r²SCAN", "program": "dft", "known_error": "On metals of V to Ni other than oxides and halides in our tests, it told rightly whether a magnet has a net moment or is an antiferromagnet in 82 of 96, made strong magnets' net moments 14% too large on average, and gave moments to 13 of 22 that have no magnetic order. Its competing phases and elements may have used any of our builds. Put on one zero, their energies agreed within 0.13 meV per atom in nine of ten, but about one magnetic run in fifty ended in another state."}, "notes": ["The moments are spins alone, and a site's is that within a sphere whose radius is about 0.4 of its atom's shortest bond.", "A label such as Co1 counts that element's sites, in the structure's order.", "The values with spin–orbit coupling rest on a further run, with no atom moved and the spins started along c. All the others leave it out.", "Moments that are too large can reverse the polarisation's sign, as they do in iron.", "r²SCAN puts the magnetic metals Cr, Fe and Co too low in energy beside many of their compounds, so one that has been made can seem unstable, most of all where that element is among its competing phases.", "In our tests r²SCAN made most magnetic metals' net moments too large, a few by over half. A weak moment can be several times too large, and even a large one may not be real."], "caution": "Some of these results are doubtful; see the notes after them.", "values": {"magnetic_order": "ferromagnetic", "kind_of_order_is_decided_in_this_method": true, "net_moment_μB_per_formula_unit": 8.77, "magnetisation_T": 1.46, "site_moments_μB": {"Co1": 2.04, "Co2": 2.02, "Ni": 0.83, "Pt": 0.38}, "spin_polarisation_at_fermi_level_percent": -71, "with_spin_orbit": {"sizes_of_spin_moments_μB": {"Co": 2.02, "Ni": 0.81, "Pt": 0.38}, "net_spin_moment_μB_per_formula_unit": 8.68}, "without_it_on_the_same_k_points": {"sizes_of_spin_moments_μB": {"Co": 2.02, "Ni": 0.81, "Pt": 0.38}, "net_spin_moment_μB_per_formula_unit": 8.69}, "list_of_orders": [{"order": "parallel spins", "energy_meV_per_magnetic_atom": 0}, {"order": "spins opposed in none of the Co1–Ni pairs at 2.41 Å, none of the Co2–Co2 pairs at 2.46 Å, none of the Co1–Co2 pairs at 2.48 Å and all of the Co1–Co1 pairs at 2.90 Å", "energy_meV_per_magnetic_atom": 26}, {"order": "spins opposed in half of the Co1–Ni pairs at 2.41 Å, all of the Co2–Co2 pairs at 2.46 Å, none of the Co1–Co2 pairs at 2.48 Å and all of the Co1–Co1 pairs at 2.90 Å (0.3 μB on Ni)", "energy_meV_per_magnetic_atom": 133}, {"order": "spins opposed in all of the Co1–Ni pairs at 2.41 Å, none of the Co2–Co2 pairs at 2.46 Å, all of the Co1–Co2 pairs at 2.48 Å and none of the Co1–Co1 pairs at 2.90 Å", "energy_meV_per_magnetic_atom": 236}]}, "structure": {"cell": {"a": 2.576, "b": 3.504, "c": 7.73}, "sites": [["Co", "2q", 0, 0, 0.3124], ["Co", "2t", 0.5, 0.5, 0.1589], ["Ni", "1a", 0, 0, 0], ["Pt", "1h", 0.5, 0.5, 0.5]], "relaxed_in": "r²SCAN", "starting_structure": "a calculated one from the Alexandria database"}, "ground_state": {"method": "r²SCAN", "program": "dft", "energy_above_hull_meV_per_atom": 84}, "notes_on_the_results": {"notes": ["By their coarse meshes of k-points, the list's energies can be several meV off.", "The polarisation is averaged over about 0.1 eV, and is negative since it favours the minority spin.", "This is the lowest state found from 35 collinear starts. The list's distances and energies, per Co or Ni atom, are from rougher runs with fewer k-points, on the structure relaxed from parallel spins. With the two compared states relaxed and with the full k-points, the best other state lies 24 meV per Co or Ni atom higher. The list leaves out further states, from +175 up."]}}